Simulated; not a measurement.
{"formula": "Re2P", "space_group": "Pnma", "property": "relaxed structure and ground state", "method": {"name": "HSEsol", "program": "dft", "in_general": "The crystal is relaxed with density functional theory in a plane-wave PAW code, using HSEsol, a hybrid of PBEsol with a quarter of exact exchange at short range, with spin. DFT starts from a learned potential's guess (PET-MAD or PET-OMat) where that lies near the starting structure, and from the starting structure too where the guess goes far. A few collinear magnetic orders are tried wherever a moment survives, and the relaxation keeps the starting symmetry unless such an order lowers it. All this is at 0 K, for perfectly ordered crystals, without zero-point energy, spin–orbit coupling, a Hubbard U or long-range dispersion forces. Here r²SCAN relaxes each crystal first and searches its magnetic orders. HSEsol then relaxes it again on a coarser k-mesh, and its energy is corrected to the usual mesh by the change that r²SCAN shows between the two. In HSE06, where we tested it, that leaves an error of about 2 meV per atom in an insulator, and up to 20 in a metal. Where both functionals give a crystal no moments and a gap of over 0.15 eV, and r²SCAN shows that the coarser mesh displaces its structure, that is corrected in the same way.", "caveats": ["HSEsol keeps HSE06's screening length, which HSE06's authors chose partly by its agreement with 13 solids' measured band gaps."]}, "notes": ["HSEsol began from r²SCAN's result, and ran on a coarser k-mesh. Its energy is corrected to the usual mesh by the change that r²SCAN shows between the two, which in a metal leaves it uncertain by 5 to 20 meV per atom."], "structure": {"cell": {"a": 5.48, "b": 2.916, "c": 9.947}, "sites": [["Re", "4c", 0.1467, 0.25, 0.2137], ["Re", "4c", 0.1749, 0.25, 0.9354], ["P", "4c", 0.0987, 0.25, 0.6012]], "relaxed_in": "HSEsol", "starting_structure": "a measured one from the Crystallography Open Database", "before_relaxation": {"space_group": "Pnma", "cell": {"a": 5.54, "b": 2.939, "c": 10.04}, "sites": [["Re", "4c", 0.148, 0.25, 0.215], ["Re", "4c", 0.1705, 0.25, 0.9345], ["P", "4c", 0.105, 0.25, 0.61]]}}, "values": {"volume_Å3_per_atom": 13.25, "density_g_per_cm3": 16.86, "formation_energy_eV_per_atom": -0.442, "band_gap_eV": 0.0, "magnetic_order": "none"}, "measured": ["Measured at an unlisted temperature: a = 5.540 Å, b = 2.939 Å and c = 10.040 Å (Wyckoff, Crystal Structures, volume 1, 1963; COD 9009204). The relaxed volume is 2.8% smaller. In the measured cell, the relaxed fractional coordinates put every atom within 0.10 Å of its measured place."], "notes_on_the_results": {"notes": ["Relaxed Re₂P: space group Pnma, 12 atoms in the primitive cell, 13.25 Å³ per atom, 16.86 g/cm³", "Neighbours: Re1 has 4 P (2 at 2.31 and 2 at 2.71 Å, the nearest two 78° apart) and 9 Re at 2.73 to 2.92 Å. Re2 has 3 P (1 at 2.35 and 2 at 2.53 Å) and 9 Re at 2.73 to 2.92 Å [1 more P at 3.18 Å]. P has 7 Re at 2.31 to 2.71 Å and 2 P at 2.71 Å.", "Formation energy: −0.442 eV per atom, from hcp Re (space group P6_3/mmc) and black P (space group Cmce; measured enthalpies usually start from red P or else from white P, which lies higher).", "Magnetism: no moments. No lower state with moments came from a search in r²SCAN, or from a start with high spins in HSEsol.", "r²SCAN had relaxed the crystal to 13.64 Å³ per atom.", "Band gap (HSEsol): none, so it is a metal."]}, "run_times": {"this_calculation": ["r²SCAN single point, 7 runs (12 atoms): from 5 s (72 k-points) to 19 s (210 k-points, spin-polarised, light settings) on 4 vCPUs (AMD EPYC), summing to 94 s.", "r²SCAN relaxation (12 atoms, 240 k-points, 7 steps): 9 s on 16 vCPUs (AMD EPYC).", "HSEsol single point, 3 runs (12 atoms, 72 k-points): from 54 s to 3.6 min (spin-polarised) on 16 vCPUs (AMD EPYC), summing to 7.8 min.", "HSEsol relaxation (12 atoms, 72 k-points, 8 steps): 3.9 min on 16 vCPUs (AMD EPYC).", "Together these used 3.3 vCPU-hours."]}}